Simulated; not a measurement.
{"defect": "O in place of N", "place": "5.9 Å into the GaN from interface 2, the N face, (000-1), of GaN under SiO₂", "stack": "SiO₂ on the polar faces of GaN", "series": ["O on the N site of GaN in a stack of SiO₂ on the polar faces of GaN, by its depth at interface 2, the N face, (000-1), of GaN under SiO₂"], "model": "The clean cell has 266 atoms and is 11.5 × 11.5 Å in the plane. It repeats 12 Å of GaN and 13 Å of amorphous SiO₂, with no vacuum. In the plane the GaN has r²SCAN's lattice constant (a = 3.184 Å). The film is one small, fully bonded network of about 2.3 g/cm³, which stands in for the glass. Interface 1 has 12 Ga–O bonds to the film. Interface 2 has seven N–Si and four N–Ga bonds to the film, with four Ga atoms in the film beside it. Both faces' bonding was chosen by counting electrons, to fill every bond and to offset the crystal's polarisation. The cell has one threefold Ga atom and three threefold O atoms. The cell is one of 48 networks that were annealed by switching bonds under a model of springs, with six H atoms on chosen sorts of site. The learned potential PET-MAD relaxed the lowest, and r²SCAN chose among eight for a low energy, a clean gap, a small field in the channel and a usual density. The cell was aged until 47 anneals and pushes with PET-MAD proposed nothing that r²SCAN put 0.01 eV lower. r²SCAN then relaxed its atoms and its period. A real interface has many local structures, and this is only one.", "method": "Plane-wave PAW DFT in our DFT code, with waves that fade out about a cutoff of 510 eV and end at 561, the one k-point (¼, ¼, ¼) and 0.01 eV of Gaussian smearing. The meta-GGA r²SCAN and the screened hybrid HSE06 each relaxed all the atoms, at a fixed lattice. The learned potential PET-MAD, which knows no charge, relaxed 52 starts near this site and proposed 14 forms. Rough neutral single points, and then the relaxed states' orbitals, suggested which charges could be stable with the Fermi level between about -0.2 and 3.5 eV on HSE06's scale below. No charge past ±4 was tried, nor past ±2 in a cell that differs from the clean one only by an O atom or an added H. r²SCAN relaxed the likeliest forms, and some that were built by rule, with the charge +3, +1 or 0. In each charge that it held, it also relaxed any new form among the lowest two that another learned potential found from those forms and 32 or more distortions. That search had two rounds, whose starts and forms are counted together, repeats included. The second had more and other distortions, and handed up to twice as many forms to r²SCAN. HSE06 relaxed the lowest of them and further starts, with the charge +1, 0 or −1. Each charge's lowest state was then solved again, in every functional, with a free spin and a search for lower electronic states. A charge counts only if it stays at the defect. Its periodic images are removed by this study's own solution of Komsa and Pasquarello's model, with a Gaussian charge and a fitted dipole between layers of calculated permittivity, lined up at the far atoms. As a check, HSE06 relaxed each state again in a cell of twice the area, without that search. A layer's band edges are calculated apart, in the same functional on a k-mesh, and lined up by the potential at its inner atoms. They are the bulk material's, and lack a thin layer's confinement, though a monolayer's are those of the lone sheet. A crystal's have r²SCAN's shift from spin–orbit coupling, which nothing else has, and a glass's lie in the tails of its bands. No energy has vibrations or temperature.", "known_errors": "Against 10 measured levels of dangling bonds at Si and SiC under SiO₂, HSE06 was 0.58 eV off on average (28% of the gap). That failed our check, as it did no better between like cases than predicting no change. On Si its +1/0 levels were on average 0.31 eV too low (28%), and its 0/−1 levels 0.13 eV too high (12%). On SiC those of a C adatom over a second-layer C, which may not be the measured centre, were 2.01 eV too high (62%). On the hollow site, which was tried afterwards, its +1/0 level was 0.43 eV too low (13%), and its 0/−1 level 0.92 eV too high (28%). Against 46 measured levels of main-group defects in bulk crystals, placed in the middle of such stacks' channels, HSE06 gave a value for 43, and was 0.13 eV off on average (7% of the gap). That missed our marks, but beat predicting no change between like cases. Against 24 measured levels of transition metals placed likewise, HSE06 was 0.18 eV off on average (13% of the gap). That passed our check. Against 9 measured levels in insulators, which are less surely assigned, HSE06 gave a value for 7, and was 0.54 eV off on average (8% of the insulator's calculated gap), mostly too low. That missed our marks, but beat predicting no change between like cases. Against 36 measured valence offsets at insulators, HSE06 was 0.73 eV off on average (36% of their size), mostly too low. That missed our marks, but beat predicting no change between like cases. HSE06's isotropic hyperfine couplings were a median of 22% from 9 measured ones. That missed our marks, but beat predicting no change between like cases. This stack's HSE06 barrier for holes from GaN into amorphous SiO₂, at its (0001) face, is 1.16 eV (53%) under the median of 4 laboratories' measurements, which span 1.4 eV. This stack's HSE06 barrier for holes from GaN into amorphous SiO₂, at its (000-1) face, is 1.60 eV (60%) under the median of 2 laboratories' measurements, which span 1.1 eV. This stack's HSE06 barrier for electrons from GaN into amorphous SiO₂, at its (0001) face, is 0.31 eV (11%) over one laboratory's measurement. This stack's HSE06 barrier for electrons from GaN into amorphous SiO₂, at its (000-1) face, is 1.10 eV (52%) over one laboratory's measurement. A 4×4 k-mesh moved r²SCAN's formation energies of seven defects by up to 0.03 eV (about 1%) in a stack on Si that is 12 Å wide, and a Si vacancy's by 0.18 eV (about 5%) in one of 11 Å. The search for forms had one round unless the method says two, and it can miss a lower one, above all in a glass. After one round, a harder search put some charge over 0.1 eV lower in r²SCAN in 18 of 70 random defects, by 0.55 eV on average (19% of those formation energies) and up to 1.3. After two, a third round did so in 8 of 50 others, by 0.47 eV on average (23% of those formation energies) and up to 1.0. A state with fewer than two unpaired electrons had our DFT code's light search for lower electronic states, and its standard one lowered none of 180 such states. In 139 defects, VASP's r²SCAN levels on the same structures differed by 0.02 eV on average (0.8% of the first layer's HSE06 gap).", "notes": ["None of the other charges that were tried gave HSE06 a deep level in that range. This cell can't show a shallow level."], "conventions": "Edges, levels and orbitals count from each functional's own valence edge of GaN, where that layer comes nearest to the defect. A formation energy has the Fermi level there, and exchanges atoms with O₂ molecules and N₂ molecules. Atoms keep their numbers in the clean stack. The near atoms' places count from the defect's centre, with z across the layers. Each is at its periodic image nearest that, so a bond may cross the cell's edge. An IAO charge is an atom's charge in our DFT code's intrinsic atomic orbitals.", "the_site_in_the_clean_stack_in_HSE06": {"atoms": [{"atom": "N71", "bonds_angstrom": ["Ga 1.941", "Ga 1.950", "Ga 1.953", "Ga 1.971"], "bond_angles_degrees": [108.5, 108.6, 109.1, 110.0, 110.2, 110.4], "iao_charge": -0.85}]}, "band_edges_eV": {"HSE06": {"GaN": {"valence": 0.0, "conduction": 3.21}, "amorphous SiO₂": {"valence": -1.08, "conduction": 6.4}}, "HISS": {"GaN": {"valence": 0.0, "conduction": 4.06}, "amorphous SiO₂": {"valence": -1.3, "conduction": 7.24}}, "TASK": {"GaN": {"valence": 0.0, "conduction": 3.11}, "amorphous SiO₂": {"valence": -0.92, "conduction": 7.58}}, "r²SCAN": {"GaN": {"valence": 0.0, "conduction": 2.36}, "amorphous SiO₂": {"valence": -0.77, "conduction": 5.6}}, "G₀W₀ from HSE06, in the bulk crystal, on HSE06's scale, with no like correction to the defect's levels": {"known_error": "G₀W₀'s edges aren't shown to be better than the hybrids'. It has no vertex terms or vibrations, its gap of Si is 1.41 eV, or 26% over the 1.12 measured at room temperature, and a start from r²SCAN made seven crystals' gaps 6 to 15% narrower.", "GaN": {"valence": -0.8, "conduction": 3.11}}}, "lowest held charges as the Fermi level rises through the gap of GaN": {"HSE06": ["+1"], "HISS": ["+1"], "TASK": ["+1"], "r²SCAN": ["+1"]}, "charge_states": [{"charge": "+1", "formation_energy_eV": {"HSE06": -4.02, "HISS": -4.47, "r²SCAN": -3.5}, "in_HSE06": {"net_spin_moment_mu_B": 0, "atoms": [{"atom": "O267", "bonds_angstrom": {"Ga84": 2.015, "Ga87": 2.031, "Ga83": 2.035, "Ga56": 2.087}, "bond_angles_degrees": [108.5, 108.6, 109.2, 109.9, 110.2, 110.4], "iao_charge": -0.7}], "new_bonds_angstrom": {"Ga56–O267": 2.09, "Ga83–O267": 2.03, "Ga84–O267": 2.01, "Ga87–O267": 2.03}, "largest_move_of_a_host_atom_angstrom": {"within 5 Å": 0.11, "beyond": 0.03}, "included_correction_for_periodic_images_eV": 0.08, "near_atoms_angstrom": {"O267": [0.0, 0.0, 0.0], "Ga84": [-1.36, 1.31, 0.7], "Ga87": [1.84, 0.52, 0.7], "Ga83": [-0.46, -1.85, 0.7], "Ga56": [-0.01, 0.01, -2.09], "N72": [-0.87, 3.03, 0.02], "N74": [2.2, 2.27, 0.02], "N66": [-3.06, 0.77, -0.01], "N68": [0.88, -3.04, 0.02], "N65": [-2.19, -2.28, -0.01], "N38": [-0.44, -1.79, -2.57], "N73": [3.07, -0.78, 0.0], "N42": [1.76, 0.49, -2.61], "N99": [-1.29, 1.25, 2.63], "N98": [-0.44, -1.78, 2.63], "N102": [1.77, 0.5, 2.63], "N39": [-1.33, 1.27, -2.67]}}, "change of HSE06's formation energy in a cell of twice the area, eV": 0.02}], "to_add_to_HSE06's_formation_energies_eV": {"with N from GaN that is in equilibrium with the element Ga": -1.12, "with O from amorphous SiO₂ that is in equilibrium with the element Si": 4.29}, "HSE06's levels beyond that range, without the electronic search, eV": {"+1/−1": 3.73}, "charges_tried_and_not_held": {"HSE06": {"0": "an electron lay in the stack's own empty states, wholly or in part"}, "r²SCAN": {"+3": "a hole lay in the stack's own filled states, wholly or in part", "0": "the charge or a change of bonds went elsewhere in the stack"}}, "agreement_of_the_functionals": {"formation_energies_of_one_sign": "1 of 1"}, "run_times": ["r²SCAN relaxation in our DFT code (266 atoms): 59 s on 16 vCPUs (AMD EPYC).", "search of the defect's forms with the learned potential PET-MAD, 2 runs (266 atoms): 140 to 188 s each on 16 vCPUs (AMD EPYC, Intel Xeon).", "r²SCAN single point with a search for lower states in our DFT code (266 atoms): 203 s on 16 vCPUs (AMD EPYC).", "r²SCAN rough single points on the proposed forms in our DFT code, 4 runs (266 atoms): 139 to 182 s each on 16 vCPUs (AMD EPYC 9755, Intel Xeon 6975P-C).", "r²SCAN relaxation in our DFT code, 8 runs (266 atoms): 12 to 20 s each on one H100.", "relaxations with a learned potential, and not DFT, 2 runs (266 atoms): 6 to 12 s each on one shared H100.", "r²SCAN single point with a search for lower states in our DFT code (266 atoms): 19 s on one H100.", "HSE06 relaxation in our DFT code (266 atoms): 371 s on 16 vCPUs (AMD EPYC).", "HSE06 single point with a search for lower states in our DFT code (266 atoms): 41 s on one H200.", "HSE06 relaxation in our DFT code, 5 runs (266 to 532 atoms): 21 to 36 s each on one H100.", "HSE06 single point with a search for lower states in our DFT code (266 atoms): 46 s on one H100.", "HISS single point with a search for lower states in our DFT code (266 atoms): 58 s on one H100.", "HISS single point with a search for lower states in our DFT code (266 atoms): 93 s on one H200.", "TASK single point with a search for lower states in our DFT code (266 atoms): 14 s on one H100.", "TASK single point with a search for lower states in our DFT code (266 atoms): 142 s on 16 vCPUs (AMD EPYC).", "HSE06 relaxation in our DFT code (532 atoms): 36 s on one H200."]}